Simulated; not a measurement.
{"formula": "Na2NpI8", "space_group": "C2/m", "property": "magnetic ordering temperature, exchange couplings and magnons", "method": {"name": "r²SCAN linear response, with a classical Monte Carlo", "program": "The DFT code and UppASD 6.0.2", "known_error": "Our tests had too few crystals with such spins to give its error, but a weak ferromagnet's temperature can be over ten times too high."}, "notes": ["These values belong to the calculated collinear order, which may well not be the real one, and another order would have others.", "The spins are turned slightly, with all the electrons free to relax, and the energy is mapped on E = −Σ J e·e over pairs of unit vectors, so a positive J favours parallel spins.", "The response is on a k-mesh of 196 points, with 122 empty bands and a smearing of 0.1 eV.", "The Curie–Weiss temperature is much rougher than an ordering temperature, and can have the wrong sign where couplings compete.", "An element's sites are numbered as they come in the structure.", "The remaining notes are on the crystal's structure and ground state.", "A partly filled 5f shell has several states in r²SCAN, and a calculation can end in one that is up to 0.1 eV per atom above the lowest, with another gap and another ranking of the magnetic orders.", "The ground state's moments on neptunium are the spins alone, without the orbital moments that spin–orbit coupling brings. The real moments on neptunium, and their order, may be quite different, or they may vanish.", "r²SCAN+rVV10 can give a metal moments that are too large, or that the real one lacks, and can choose the wrong order."], "caution": "Some of these results are doubtful; see the notes after them.", "values": {"curie_temperature_K": null}, "structure": {"cell": {"a": 13.292, "b": 11.73, "c": 6.281, "beta": 103.94}, "sites": [["Na", "4i", 0.282, 0, 0.8966], ["Np", "2a", 0, 0, 0], ["I", "4i", 0.2001, 0, 0.3443], ["I", "4i", 0.4936, 0, 0.7451], ["I", "8j", 0.1006, 0.1824, 0.7943]], "relaxed_in": "r²SCAN+rVV10", "starting_structure": "a calculated one from the Alexandria database"}, "ground_state": {"method": "r²SCAN+rVV10", "program": "dft", "energy_above_hull_meV_per_atom": 118, "magnetic_order": "ferromagnetic", "kind_of_order_is_decided_in_this_method": false}, "notes_on_the_results": {"notes": ["Because of the f moments of Np, none of the figures below is given as a value.", "An oxide or a halide without a gap is often a false metal, whose couplings can be far from the real crystal's.", "In this calculation it is a metal. Its spins are Np 2.39 μB, with what they induce around them. The moment on I3 (0.11 μB) counts as induced, and not as a spin. Spin–orbit coupling is left out, and the functional describes the f moments of Np badly, so what follows may be far from the truth.", "The chief couplings in meV, each with the first atom's number of such neighbours: Np–Np +10.3 (2 at 6.28 Å), +0.25 (4 at 8.86 Å), +0.27 (4 at 9.89 Å). They are chosen by strength, number and nearness, and the strongest left out is Np–Np +1.0 (2 at 12.56 Å).", "All of one atom's couplings add up to: Np +22.5 meV. The model fades them out between 7 and 14 Å, and each sum is of the faded ones, though the chief couplings are given whole.", "In the model this order is stable against every small turn, so no spiral, canting or other order lies lower.", "In a classical Monte Carlo (UppASD) it orders at 32 K, against 87 K in mean field. The Curie–Weiss temperature is +87 K.", "Magnons, by UppASD's linear spin-wave theory without anisotropy: their band is 36 meV wide, and the stiffness D of ħω = Dq² is 68 meV Å², the geometric mean of three principal values that run from 27 to 360. That is an exchange stiffness A of 0.14 pJ/m. The higher magnons would be broadened by the electrons' spin flips.", "The remaining notes are on the crystal's structure and ground state.", "The magnetic order is undecided, since the states that were compared may fill their orbitals differently.", "r²SCAN puts the filled 5f levels of neptunium too high and the empty ones too low, which can close a gap, and then makes its magnetic order unreliable. Such salts are usually insulators, so the real crystal may well have a gap."]}, "run_times": {"this_property": ["r²SCAN single point (11 atoms, 36 k-points, spin-polarised, light settings): 34 s on 4 vCPUs (AMD EPYC).", "r²SCAN single point with exchange couplings (11 atoms, 196 k-points, spin-polarised): 3.9 min on 32 vCPUs (AMD EPYC).", "UppASD, classical Heisenberg Monte Carlo temperature scan with the model's ground state and spin waves (1 spin and 13 couplings per cell, supercells of some thousands of spins): 27 s on 16 vCPUs (AMD EPYC).", "Together these used 2.2 vCPU-hours."]}}